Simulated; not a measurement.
{"formula": "CaEu2Cu2O6", "space_group": "C2/c", "property": "Bader charges", "method": {"name": "r²SCAN+U (U = 3 eV on Cu), with Bader's analysis of the density", "program": "our DFT code", "known_error": "In our tests on over 100 crystals, our DFT code's and VASP's mean charges of an element differed by 0.01 e in the median, and by about 0.3 e at most, in perchlorates, where our DFT code's match a calculation with all the electrons."}, "notes": ["Sites are numbered by element in the order of the structure's list, and are given only where an element's atoms differ by 0.05 e or more.", "A Bader charge is not an oxidation state: in a salt it's usually smaller, and in an alloy it also counts how the atoms share the space.", "Our own script averages the atoms' charges, and gives any maximum of the density on a bond between two like atoms of a non-metal or metalloid to those atoms.", "Electrons between the atoms, as in an electride, count as an atom's unless the density has a maximum there.", "The remaining notes are on the crystal's structure and ground state.", "r²SCAN can make the volume of a compound of divalent Eu 5% too small. It also binds trivalent Eu too weakly, by about 0.6 eV for each Eu atom beyond its usual error, in our test against measurement.", "r²SCAN+U can choose the wrong magnetic order, or give one to a crystal that really has none."], "caution": "The crystal's structure or ground state is in some doubt; see the notes after the results.", "values": {"mean_charges_e": {"Ca": 1.57, "Eu": 2.0, "Cu": 1.12, "O": -1.3}, "charges_of_unlike_sites_e": {"O1": -1.26, "O2": -1.33, "O3": -1.32}, "mean_basin_volumes_Å3": {"Ca": 11.3, "Eu": 14.7, "Cu": 10.2, "O": 12.7}}, "structure": {"cell": {"a": 15.362, "b": 6.139, "c": 6.094, "beta": 106.79}, "sites": [["Ca", "4e", 0, 0.0417, 0.25], ["Eu", "8f", 0.1958, 0.1869, 0.7196], ["Cu", "8f", 0.0818, 0.4091, 0.9963], ["O", "8f", 0.0417, 0.3014, 0.5391], ["O", "8f", 0.1251, 0.1139, 0.0317], ["O", "8f", 0.2031, 0.4861, 0.4803]], "relaxed_in": "r²SCAN+U (U = 3 eV on Cu)", "starting_structure": "a measured one from the Crystallography Open Database"}, "ground_state": {"method": "r²SCAN+U", "program": "our DFT code", "energy_above_hull_meV_per_atom": 36, "magnetic_order": "ferromagnetic", "kind_of_order_is_decided_in_this_method": false}, "notes_on_the_results": {"notes": ["The remaining notes are on the crystal's structure and ground state.", "Its Eu has a moment of about 6 μB, which marks it as trivalent, or nearly so. The real trivalent ion has no moment in its ground state, since its orbital moment, which is left out here, cancels its spin. r²SCAN+U also puts its one empty majority-spin 4f level at or just above the Fermi level, which closes any real gap or makes it far too narrow.", "The magnetic order is undecided, since the lowest states are too close to rank with confidence.", "r²SCAN puts europium's filled 4f states too high, which often closes a gap, and then makes its magnetic order unreliable. In that functional the crystal's electrons nearly fill whole bands, so the real one may well be a semiconductor."]}, "run_times": {"this_property": ["Our DFT code, r²SCAN+U single point with Bader charges (22 atoms, 384 k-points, spin-polarised): 6.2 min on 16 vCPUs (AMD EPYC)."]}}